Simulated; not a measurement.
{"formula": "ZrPd2Zn3", "space_group": "P6/mmm", "property": "optical response and colour of a metal", "method": {"name": "r²SCAN", "program": "dft", "known_error": "In our tests on 21 metals, its reflectance near 633 nm missed the measured one by 4 percentage points in the median, but by 19 to 28 in copper, TiN and AuAl₂, and in an earlier test by 38 in VN."}, "notes": ["The spectrum is that of independent particles, without local fields or spin–orbit coupling. The free electrons' damping isn't calculated, but taken as 0.1 eV. The transitions between bands are smeared by 0.1 eV, and their lifetimes, which would smooth peaks and dips, are left out.", "A reflectance is a flat surface's at normal incidence, and the colour is that of its mirror reflection in daylight. They and ε are means over polarisations. The film is free-standing and has that mean ε, and the sunlight is AM1.5G. The sphere is far smaller than the wavelength, and a value for a range is a mean over photon energy. The dip is the lowest clear local minimum from 390 to 750 nm, and its place is only rough.", "The lowest plasmon is taken as the first energy at which ε₁ rises through zero with an ε₂ under 2, or under 5 if that zero is sharp. The strongest peak of energy loss can lie far higher. Over 8 eV ε₁ often grazes zero, so the plasmon can be many eV wide, and another zero could have counted. Its energy hasn't been tested against measurement."], "values": {"unscreened_plasma_energy_of_free_electrons_eV": 4.72, "least_unscreened_plasma_energy_over_polarisations_eV": 4.04, "polarisation_of_plasmon_and_onset": "along c", "lowest_plasmon_eV": 12.22, "interband_onset_eV": null, "reflectance_percent": {"450 nm": 54, "550 nm": 51, "633 nm": 53, "650 nm": 54}, "permittivity_at_633_nm": {"ε1": -1.9, "ε2": 16}, "dip_in_reflectance": {"wavelength_nm": 390, "reflectance_percent": 41}, "interband_ε2": {"0.5 eV": 75, "0.75 eV": 39, "1 eV": 26, "1.25 eV": 24, "1.5 eV": 25, "2 eV": 16, "3 eV": 10, "5 eV": 6.4}, "plasmonic_quality_−ε1/ε2_at_633_nm": 0.12, "colour_CIELAB": {"L*": 77, "a*": 2, "b*": -1, "C*": 2}, "sunlight_absorbed_by_an_opaque_piece_percent": 39, "daylight_through_a_10_nm_film_percent": 27, "width_of_hyperbolic_range_eV": 0.0, "absorption_of_a_small_sphere_in_water_um2_per_um3": {"400 to 700 nm": 18, "700 to 1350 nm": 5.5}, "mean_interband_ε2_from_800_to_2500_nm": 33}, "structure": {"cell": {"a": 5.043, "c": 4.32}, "sites": [["Zr", "1a", 0, 0, 0], ["Pd", "2c", "1/3", "2/3", 0], ["Zn", "3g", 0.5, 0, 0.5]], "relaxed_in": "r²SCAN", "starting_structure": "a calculated one from the Alexandria database"}, "ground_state": {"method": "r²SCAN", "program": "dft", "energy_above_hull_meV_per_atom": 17, "magnetic_order": "none"}, "notes_on_the_results": {"notes": ["The free electrons' plasma energy is 4.72 eV (4.0 across c and 5.8 along c). The plasmon is given for light polarised along c, where the crystal conducts best. That polarisation's ε₁ first rises through zero at 1.80 eV, but with an ε₂ of 11 that is too damped to count as a plasmon. The lowest zero that is sharp, or has little loss, is the plasmon at 12.22 eV.", "Up to 8 eV, the mean ε₂ of the transitions between bands has a local peak of 15 at 3.6 eV. For light polarised along c, the ε₂ of the transitions between bands is already over 1 at 0.3 eV, the lowest energy that is looked at, so no onset is given. A clear window, in which it stays under 1 just above the plasmon, is looked for only where the plasmon lies under 5 eV.", "At 633 nm, by axis, ε is −4.6 + 16i across c and 3.5 + 16i along c. Depending on the polarisation, it reflects 56% across c and 47% along c, a contrast of 10 points by the unrounded values.", "Between 0.5 and 5 eV, a small sphere of it in water absorbs with its most prominent peak at 3.00 eV, where its cross-section for each volume is 30 μm² per μm³ and ε is −2.9 + 8.9i for the polarisation that absorbs most. By 5 eV that cross-section has risen further, to 77. The sphere's plasmon needs ε₁ near −3.5 and a small ε₂.", "From 0.97 eV to 1.40 eV, ε₁ is negative for one polarisation and positive for another, and that is the widest of several such stretches. But to count as hyperbolic it has to be larger in size than ε₂ in both, and no such range is 0.05 eV wide. Within that stretch it comes nearest at 1.08 eV, where ε is 1.5 + 35i across c and −42 + 12i along c."]}, "run_times": {"this_property": ["r²SCAN single point with independent-particle optics (6 atoms, 810 k-points, 88 bands, k·p interpolation between the k-points): 47 s on 4 vCPUs (AMD EPYC)."]}}